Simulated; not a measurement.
{"material": "amorphous Ge₃₆P₁₁Se₅₃", "family": "selector and phase-change alloys", "design": {"base": "Se", "second": "P", "second_percent": 11, "third": "Ge", "third_percent": 36, "fourth": null, "fourth_percent": 0}, "nominal_atomic_percent": {"Ge": 36.0, "P": 11.0, "Se": 53.0}, "method": "One cell of this glass, which learned potentials quenched from the melt and DFT then relaxed. One cell's values scatter about the glass's. The melts were cooled under a load, which was chosen to bring six trial glasses near their measured densities. So fast a quench leaves more disorder than a real glass has, and the composition may really crystallise or unmix. VASP then calculated the cells in r²SCAN+rVV10 at one k-point, without spin. A cell counts as relaxed if no force is over 0.15 eV/Å. A learned potential proposes how the ions follow a strain or a field, and directions in which it slides are pinned. That can leave one cell's modulus a fifth too high. The moduli are Voigt's averages, an upper bound. Neighbours are counted within 0.4 Å of the sum of their covalent radii but not across four-membered rings, and their means are over the atoms. The mean bond length averages each kind of bond's median. The formation energy is from the elements' crystals and molecules, whose runs had their own cutoff and k-meshes, with no correction. The electrons' responses are plain r²SCAN's. The spectrum is of independent electrons on a finer mesh, with the empty bands raised by HSE06's shift. Tauc's line is fitted where α is 100,000 to 400,000 per cm. The index is at 1550 nm, from that spectrum alone. The index leaves out the defects' absorption, below the Tauc gap or under 0.25 eV in r²SCAN. A nearly gapless cell's index can be a fifth from the others'.", "check_against_measurements": {"summary": "Against measurements on chalcogenide films and glasses, this method's mean error, and its root-mean-square error in a change, were: density 3% low and 4% (32 cases, and 1 with no value); Young's modulus 14% low and 20% (32 cases); index 7% high and 11% (18 cases); dielectric constant κ 4% high and 24% (8 cases, and 2 with no value); Tauc gap 22% low and 29% (27 cases). Over amorphous materials of all sorts, they were 1% high and 2% for 50 bond lengths, and 1% high and 13% for 53 coordination numbers. Between like materials the Tauc gap did no better than predicting no change. There were too few cases to judge dielectric constant κ. No formation energy or thermal conductivity was compared.", "properties": {"density": {"bar": "met", "least_change_taken_as_resolved": "10%"}, "Young's modulus": {"bar": "missed, with an error in a change of 20%, against a bar of 13% and 44% for predicting no change", "least_change_taken_as_resolved": "22%"}, "refractive index": {"bar": "missed, with an error in a change of 11%, against a bar of 3.5% and 22% for predicting no change", "least_change_taken_as_resolved": "13%"}, "mean bond length": {"bar": "missed, with an error in a change of 2.7% among films, against a bar of 2% and 22% for predicting no change", "least_change_taken_as_resolved": "4%"}, "mean coordination number": {"bar": "missed, with an error in a change of 13% (15% among films), against a bar of 10% and 69% for predicting no change", "least_change_taken_as_resolved": "17%"}}, "failed": {"Tauc gap, between like materials": "an error in a change of 29%, against a bar of 9% and 24% for predicting no change"}}, "atoms_in_the_cell": {"Ge": 36, "P": 12, "Se": 54}, "density_g_per_cm3": 4.134, "youngs_modulus_gpa": 18.974, "mean_coordination": 2.824, "mean_bond_length_angstrom": 2.386, "formation_energy_ev_per_atom": -0.12, "static_dielectric_constant": 10.901, "refractive_index": 2.777, "tauc_gap_ev": 1.369, "bulk_modulus_gpa": 13.652, "shear_modulus_gpa": 7.48, "electronic_dielectric_constant": 7.225, "hse06_gap_between_levels_at_gamma_ev": 1.295, "failures": [], "structure_from_the_learned_potential": {"cubic_cell_side_angstrom": 14.17, "positions_angstrom": {"Ge": [[13.593, 12.822, 2.72], [3.567, 7.481, 7.053], [0.418, 5.352, 11.69], [13.417, 8.27, 9.836], [9.402, 1.911, 3.666], [2.659, 13.699, 6.509], [7.251, 5.146, 12.442], [9.091, 4.693, 9.183], [4.122, 1.676, 6.261], [5.45, 3.279, 0.525], [3.44, 5.291, 12.128], [12.799, 11.3, 11.548], [11.089, 13.057, 11.901], [0.538, 13.816, 9.469], [1.083, 3.299, 5.429], [7.509, 9.965, 8.872], [9.218, 1.762, 7.197], [12.66, 2.498, 11.417], [13.436, 7.927, 3.117], [9.47, 5.325, 2.289], [2.621, 13.411, 1.383], [8.319, 7.696, 7.095], [9.78, 9.913, 0.467], [4.805, 12.247, 4.17], [2.13, 5.764, 3.15], [5.72, 6.447, 4.892], [8.516, 10.656, 12.602], [0.242, 14.151, 13.048], [0.529, 10.303, 7.814], [6.967, 1.556, 10.049], [6.036, 1.072, 1.794], [3.02, 2.193, 11.051], [10.131, 7.688, 2.539], [11.951, 3.093, 2.015], [6.389, 13.303, 7.621], [5.774, 11.927, 0.623]], "P": [[0.238, 14.016, 6.014], [13.064, 9.384, 1.336], [7.191, 4.837, 1.734], [5.366, 5.083, 3.003], [6.995, 3.729, 8.855], [11.903, 12.931, 8.234], [0.701, 1.259, 11.149], [11.375, 8.165, 0.573], [1.786, 6.776, 5.304], [13.291, 0.502, 7.8], [13.465, 11.834, 9.374], [12.071, 10.919, 2.574]], "Se": [[13.406, 12.24, 5.217], [4.034, 0.224, 3.156], [13.763, 3.813, 13.231], [11.271, 0.203, 9.926], [0.896, 8.736, 4.659], [9.335, 5.545, 11.401], [8.41, 9.315, 2.331], [5.002, 0.882, 8.524], [9.206, 9.721, 10.536], [7.041, 2.859, 12.894], [1.542, 11.561, 2.22], [10.681, 4.553, 0.454], [1.451, 8.979, 9.756], [12.911, 5.949, 10.157], [2.518, 12.804, 8.742], [6.196, 10.388, 13.015], [3.106, 3.245, 13.345], [12.087, 0.654, 13.282], [2.202, 4.468, 10.196], [0.045, 5.936, 2.055], [5.053, 10.606, 2.458], [10.747, 3.082, 8.43], [10.401, 1.09, 1.784], [10.885, 11.937, 0.925], [4.693, 5.284, 6.651], [3.1, 11.519, 5.579], [7.468, 13.356, 1.485], [7.218, 6.543, 0.225], [12.463, 9.031, 7.88], [10.48, 4.034, 4.1], [7.369, 3.134, 6.701], [5.778, 11.558, 9.121], [13.891, 1.521, 4.542], [2.547, 3.486, 3.577], [6.463, 7.828, 8.572], [11.493, 7.724, 4.471], [7.042, 2.291, 3.661], [8.058, 6.637, 5.021], [12.328, 9.045, 11.864], [6.805, 12.939, 5.286], [8.781, 10.016, 6.874], [8.47, 14.053, 8.562], [10.153, 0.532, 5.433], [4.068, 13.189, 13.701], [0.046, 5.412, 5.956], [10.131, 6.497, 7.986], [8.801, 13.045, 12.391], [1.194, 1.04, 0.773], [4.633, 8.503, 5.032], [0.456, 11.802, 12.973], [5.433, 6.137, 11.207], [2.098, 2.587, 7.421], [1.833, 6.922, 12.79], [3.965, 6.426, 1.769]]}}, "structure_relaxed_by_dft": {"cubic_cell_side_angstrom": 14.281, "positions_angstrom": {"Ge": [[13.423, 12.947, 2.844], [3.401, 7.398, 7.061], [1.052, 5.719, 11.41], [13.834, 8.683, 9.871], [9.381, 1.831, 3.419], [2.56, 13.817, 6.705], [7.736, 4.677, 12.606], [9.247, 4.507, 9.025], [4.239, 1.509, 6.246], [5.847, 3.172, 1.004], [4.005, 5.173, 12.091], [12.421, 11.558, 11.645], [10.728, 13.308, 12.503], [0.442, 14.173, 9.711], [1.27, 3.325, 5.309], [7.436, 9.893, 9.214], [9.202, 1.643, 6.913], [13.072, 3.103, 11.351], [13.568, 8.005, 2.988], [9.624, 5.238, 2.279], [2.413, 13.417, 1.489], [8.401, 7.741, 7.368], [9.619, 9.938, 0.591], [4.53, 12.189, 4.387], [2.253, 5.852, 3.025], [5.873, 6.757, 4.994], [8.217, 10.568, 12.891], [0.002, 0.371, 13.258], [0.505, 10.916, 7.958], [7.07, 1.727, 9.963], [5.849, 0.553, 1.613], [3.2, 2.085, 11.378], [10.196, 7.615, 2.538], [12.106, 2.771, 1.47], [6.456, 13.326, 7.765], [5.522, 11.627, 0.848]], "P": [[0.151, 14.272, 6.22], [12.974, 9.6, 1.37], [7.317, 5.123, 1.665], [5.614, 5.461, 3.044], [7.088, 3.746, 8.552], [11.874, 13.462, 8.52], [0.765, 1.515, 11.367], [11.349, 8.297, 0.594], [1.791, 6.821, 5.163], [13.386, 0.798, 7.992], [13.4, 12.254, 9.563], [11.94, 10.969, 2.779]], "Se": [[13.315, 12.543, 5.429], [3.853, 0.025, 3.28], [14.194, 4.549, 13.044], [11.241, 0.413, 10.366], [0.895, 8.784, 4.606], [9.754, 4.293, 11.369], [8.37, 9.143, 2.494], [5.068, 0.842, 8.606], [8.726, 9.125, 11.101], [7.377, 2.537, 13.478], [1.203, 11.642, 2.342], [10.805, 4.607, 0.356], [1.637, 9.733, 9.845], [13.958, 6.31, 9.604], [2.466, 13.188, 9.039], [5.97, 9.993, 13.484], [3.45, 3.419, 13.565], [12.253, 1.692, 13.34], [2.75, 4.333, 10.18], [0.3, 6.23, 1.741], [4.682, 10.463, 2.726], [10.815, 3.055, 7.926], [10.279, 1.032, 1.472], [10.693, 11.968, 1.151], [4.69, 5.339, 6.476], [2.804, 11.555, 5.875], [7.312, 12.91, 1.718], [7.599, 6.518, 14.205], [12.746, 9.378, 7.93], [10.37, 3.896, 4.094], [7.325, 3.012, 6.443], [5.836, 11.659, 9.375], [14.12, 1.54, 4.58], [2.669, 3.54, 3.404], [6.368, 7.834, 8.593], [11.692, 7.487, 4.368], [7.004, 2.089, 3.324], [8.232, 6.708, 5.272], [12.677, 9.174, 11.888], [6.627, 12.963, 5.407], [8.913, 10.07, 7.36], [8.552, 14.271, 8.614], [10.104, 0.366, 5.163], [3.901, 12.987, 13.977], [0.089, 5.38, 5.716], [10.148, 6.685, 8.551], [8.328, 12.772, 12.129], [1.23, 1.113, 0.888], [4.693, 8.737, 5.383], [14.245, 12.307, 13.149], [6.107, 5.56, 11.099], [2.27, 2.672, 7.329], [2.719, 7.169, 12.336], [4.15, 6.659, 1.789]]}}, "run_times": ["melt and quench on a learned NEP in LAMMPS, and an anneal on PET-MAD-S 1.6, 6 runs (96 to 103 atoms): 901 to 1,675 s each on 4 vCPUs (AMD EPYC, Intel Xeon).", "r²SCAN+rVV10 relaxation in VASP, 6 runs (96 to 103 atoms): 816 to 1,616 s each on 16 vCPUs (AMD EPYC).", "r²SCAN response to a field in VASP, 4 runs (96 to 103 atoms): 1,858 to 2,542 s each on 16 vCPUs (AMD EPYC).", "r²SCAN+rVV10 force constants in VASP, 4 runs (96 to 103 atoms): 460 to 712 s each on 16 vCPUs (AMD EPYC, Intel Xeon).", "r²SCAN+rVV10 elastic constants in VASP, 6 runs (96 to 103 atoms): 771 to 1,287 s each on 16 vCPUs (AMD EPYC, Intel Xeon).", "HSE06 levels in VASP, 4 runs (96 to 103 atoms): 156 to 325 s each on 16 vCPUs (AMD EPYC, Intel Xeon).", "r²SCAN optical spectrum in VASP, 4 runs (96 to 103 atoms): 366 to 934 s each on 16 vCPUs (AMD EPYC, Intel Xeon)."]}